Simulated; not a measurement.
{"formula": "Cs3Ag2PuCl9", "space_group": "P-3m1", "property": "plasma frequency and Fermi velocity", "method": {"name": "r²SCAN+U (U = 1 eV on Pu)", "program": "The DFT code and BoltzTraP2 26.3.1", "known_error": "In our tests on 28 metals, its plasma frequencies missed the measured ones by 13% in the median and were mostly too high, most of all in the magnets Fe and FeSn, at 1.7 and 2.6 times the measured."}, "notes": ["BoltzTraP2 interpolated the bands from 946 irreducible k-points. The sums over the Fermi surface are at 300 K, without spin–orbit coupling, averaged over magnetic domains. The plasma frequency is Drude's, unscreened. All electrons are taken to have one mean free path λ, which isn't calculated. Correlations that make electrons heavier are left out.", "In reality an actinide's 5f bands are much changed by spin–orbit coupling and by correlation, which are left out, so these figures are only a rough guide wherever those bands reach the Fermi level.", "These figures depend on the U, and this method can leave a real Mott insulator metallic.", "These are the figures of the magnetic order that is given, and can change much with that order.", "The remaining notes are on the crystal's structure and ground state.", "r²SCAN+U can choose the wrong magnetic order, or give one to a crystal that really has none."], "caution": "The crystal's structure or ground state is in some doubt; see the notes after the results.", "structure": {"cell": {"a": 7.554, "c": 9.324}, "sites": [["Cs", "1a", 0, 0, 0], ["Cs", "2d", "1/3", "2/3", 0.304], ["Ag", "2d", "1/3", "2/3", 0.8499], ["Pu", "1b", 0, 0, 0.5], ["Cl", "3e", 0.5, 0, 0], ["Cl", "6i", 0.1668, 0.8332, 0.662]], "relaxed_in": "r²SCAN+U (U = 1 eV on Pu)", "starting_structure": "a calculated one from the Alexandria database"}, "values": {"plasma_frequency_eV": 0.58, "rms_fermi_velocity_1e5_m_per_s": 1.11, "resistivity_times_mean_free_path_1e-16_ohm_m2": 178, "lowest_plasma_frequency_eV": 0.47, "highest_plasma_frequency_eV": 0.63, "resistivity_times_mean_free_path_along_best_axis_1e-16_ohm_m2": 158, "resistivity_times_mean_free_path_along_worst_axis_1e-16_ohm_m2": 238, "spin_polarisation_of_current_percent": 99}, "ground_state": {"method": "r²SCAN+U", "program": "dft", "energy_above_hull_meV_per_atom": 9, "magnetic_order": "ferromagnetic", "kind_of_order_is_decided_in_this_method": false}, "notes_on_the_results": {"notes": ["The plasma frequency is 0.63 eV in the ab plane and 0.47 along c, with a root mean square of 0.58.", "The resistivity times λ is 158 × 10⁻¹⁶ Ω m² in the ab plane and 238 along c, with a harmonic mean of 178.", "The mean plasma frequency is 0.58 eV for the majority spin and 0.05 eV for the minority spin, which add in squares. In these sums the two spins have 0.32 and 0.00 states per eV and atom. With one relaxation time, the current's spin polarisation is 99%, in favour of the majority spin.", "The remaining notes are on the crystal's structure and ground state.", "The ground state's moments on plutonium are the spins alone, without the orbital moments that spin–orbit coupling brings. The real moments on plutonium, and their order, may be quite different, or they may vanish.", "The magnetic order is undecided, since the lowest states are too close to rank with confidence.", "An order of the f orbitals strains the crystal by up to 0.7% and shifts atoms by up to 0.02 Å, which is averaged out in the structure that is given.", "The ground state's Fermi level lies about 0.2 eV below a gap of about 0.7 eV, with 1 hole between them for every 15 atoms.", "The crystal comes out as a metal with its U, which suits insulators: a U favours moments, and an order of charges or orbitals that would open a gap can be missed."]}, "run_times": {"this_property": ["r²SCAN+U single point with band energies, 8 runs (15 atoms, 288 k-points, spin-polarised): from 2.5 min (bands at 50 k-points) to 6.9 min (bands at 348 k-points) on 16 vCPUs (Intel Xeon), summing to 34 min.", "BoltzTraP2, band interpolation and Boltzmann transport, 4 runs (15 atoms, 5 bands): from 2 s (50 irreducible k-points) to 4 s (946 irreducible k-points) on 4 vCPUs (Intel Xeon), summing to 10 s.", "Together these used 9.1 vCPU-hours."]}}